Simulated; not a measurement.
{"formula": "Li4Nd3Ge4", "space_group": "Immm", "property": "optical response and colour of a metal", "method": {"name": "r²SCAN", "program": "our DFT code", "known_error": "In our tests on 21 metals, its reflectance near 633 nm missed the measured one by 4 percentage points in the median, but by 19 to 28 in copper, TiN and AuAl₂, and in an earlier test by 38 in VN."}, "notes": ["The spectrum is that of independent particles, without local fields or spin–orbit coupling. The free electrons' damping isn't calculated, but taken as 0.1 eV. The transitions between bands are smeared by 0.1 eV, and their lifetimes, which would smooth peaks and dips, are left out.", "A reflectance is a flat surface's at normal incidence, and the colour is that of its mirror reflection in daylight. They and ε are means over polarisations. The film is free-standing and has that mean ε, and the sunlight is AM1.5G. The sphere is far smaller than the wavelength, and a value for a range is a mean over photon energy.", "The 4f electrons of Nd are held in the core, so every transition from or to them is missing.", "The lowest plasmon is taken as the first energy at which ε₁ rises through zero with an ε₂ under 2, or under 5 if that zero is sharp. The strongest peak of energy loss can lie far higher. Over 8 eV ε₁ often grazes zero, so the plasmon can be many eV wide, and another zero could have counted. Its energy hasn't been tested against measurement.", "The remaining notes are on the crystal's structure and ground state.", "Nd is calculated as trivalent, with its 4f electrons held in the core, so their moment and levels are left out. Its PAW file is pslibrary's, regenerated with an added f projector that was set by agreement with VASP."], "structure": {"cell": {"a": 4.426, "b": 6.837, "c": 14.737}, "sites": [["Li", "8l", 0, 0.3097, 0.3285], ["Nd", "2a", 0, 0, 0], ["Nd", "4j", 0.5, 0, 0.3684], ["Ge", "4h", 0, 0.1839, 0.5], ["Ge", "4i", 0, 0, 0.2132]], "relaxed_in": "r²SCAN", "starting_structure": "a measured one from the Crystallography Open Database"}, "values": {"unscreened_plasma_energy_of_free_electrons_eV": 2.72, "least_unscreened_plasma_energy_over_polarisations_eV": 2.2, "polarisation_of_plasmon_and_onset": "along a", "lowest_plasmon_eV": 14.12, "interband_onset_eV": null, "reflectance_percent": {"450 nm": 44, "550 nm": 43, "633 nm": 46, "650 nm": 46}, "permittivity_at_633_nm": {"ε1": 6.3, "ε2": 16}, "interband_ε2": {"0.5 eV": 25, "0.75 eV": 18, "1 eV": 15, "1.25 eV": 14, "1.5 eV": 14, "2 eV": 16, "3 eV": 14, "5 eV": 9.9}, "colour_CIELAB": {"L*": 72, "a*": 2, "b*": 0, "C*": 2}, "sunlight_absorbed_by_an_opaque_piece_percent": 54, "daylight_through_a_10_nm_film_percent": 29, "width_of_hyperbolic_range_eV": 0.0, "absorption_of_a_small_sphere_in_water_um2_per_um3": {"400 to 700 nm": 14, "700 to 1350 nm": 5.9}, "mean_interband_ε2_from_800_to_2500_nm": 16}, "ground_state": {"method": "r²SCAN", "program": "our DFT code", "energy_above_hull_meV_per_atom": 0, "magnetic_order_without_4f_moments": "none"}, "notes_on_the_results": {"notes": ["The free electrons' plasma energy is 2.72 eV (3.4 along a, 2.2 along b and 2.4 along c). The plasmon is given for light polarised along a, where the crystal conducts best. That polarisation's ε₁ first rises through zero at 1.02 eV, but with an ε₂ of 16 that is too damped to count as a plasmon. The lowest zero that is sharp, or has little loss, is the plasmon at 14.12 eV.", "Up to 8 eV, the mean ε₂ of the transitions between bands has a local peak of 17 at 1.9 eV. For light polarised along a, the ε₂ of the transitions between bands is already over 1 at 0.3 eV, the lowest energy that is looked at, so no onset is given. A clear window, in which it stays under 1 just above the plasmon, is looked for only where the plasmon lies under 5 eV.", "At 633 nm, depending on the polarisation, it reflects 46% along a, 42% along b and 50% along c, a contrast of 7 points by the unrounded values.", "The absorption of a small sphere of it in water has no strong, clear peak between 0.5 and 5 eV, but rises to 54 μm² per μm³ by 5 eV. The sphere's plasmon needs ε₁ near −3.5 and a small ε₂.", "From 2.97 eV to 4.60 eV, ε₁ is negative for one polarisation and positive for another, and that is the widest of several such stretches. But to count as hyperbolic it has to be larger in size than ε₂ in both, and no such range is 0.05 eV wide. Within that stretch it comes nearest at 3.57 eV, where ε is 2.8 + 11i along a, −3.8 + 14i along b and 0.82 + 9.8i along c."]}, "run_times": {"this_property": ["Our DFT code, r²SCAN single point with independent-particle optics (11 atoms, 320 k-points, 79 empty bands): 19 min on 4 vCPUs (AMD EPYC)."]}}